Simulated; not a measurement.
{"formula": "AgAl0.25Ga0.75Se2", "space_group": "I-42d", "property": "random alloy", "of": {"alloy": "AgAl1-xGaxSe2", "x": 0.75}, "method": {"name": "r²SCAN on a special quasirandom cell of 96 atoms, at 0 K and without the entropy of mixing; the gap is HSE06's without spin–orbit coupling, self-consistent on one k-point, plus what a dense mesh adds in the end members, and with degenerate band edges averaged", "program": "The DFT code, and icet 4.0 for the arrangement", "known_error": "In our tests on 14 alloys of tetrahedral semiconductors, the gap (with spin–orbit coupling, where that was calculated) was on average 0.2 eV narrower than the measured one (mostly at low temperature); outside the nitrides the bowing was on average 0.1 eV off, and usually too small; and six alloys' interaction parameters lay on average 0.03 eV from those fitted to phase diagrams, usually above."}, "notes": ["The gap with spin–orbit coupling is HSE06's, less the 0.03 eV that the coupling takes from the end members' gaps in r²SCAN, in proportion.", "The distances are means over each shared site's 4 nearest atoms.", "The formation energy is relative to fcc Ag, fcc Al, α-Ga and trigonal Se."], "structure": {"cell": {"a": 6.013, "c": 10.978}, "sites": [["Ag", "4a", 0, 0, 0], [{"Al": 0.25, "Ga": 0.75}, "4b", 0, 0, 0.5], ["Se", "8d", 0.2836, 0.25, 0.125]], "relaxed_in": "r²SCAN", "starting_structure": "one between the relaxed AgAlSe2 and AgGaSe2, both begun in the structure of AgAlSe2, which is a measured one from the Crystallography Open Database"}, "values": {"band_gap_eV": 1.6, "band_gap_with_spin_orbit_eV": 1.57, "gap_type": "direct", "valence_top_at": "Γ", "conduction_bottom_at": "Γ", "bowing_at_this_x_eV": 0.15, "end_members_gaps_in_this_structure_eV": {"AgAlSe2": 2.31, "AgGaSe2": 1.4}, "mixing_energy_meV_per_atom": 0.6, "interaction_parameter_eV_per_shared_site": 0.013, "formation_energy_eV_per_atom": -0.591, "density_g_per_cm3": 5.44, "volume_Å3_per_atom": 24.81, "volume_above_vegards_law_percent": 0.0, "mean_nearest_neighbour_distances_Å": {"Al–Se": 2.4, "Ga–Se": 2.42}}, "ground_state": {"method": "r²SCAN", "program": "dft", "energy_above_hull_meV_per_atom": 1}, "notes_on_the_results": {"notes": ["The structure is the supercell's average, in AgAlSe2's symmetry, and the atoms lie up to 0.04 Å from its sites. A learned potential took the relaxation's first steps, and DFT finished it."]}, "run_times": {"this_property": ["r²SCAN single point, 2 runs (8 atoms): 7 s (200 k-points) and 8 s (75 k-points, spin-polarised) on 4 vCPUs (AMD EPYC).", "r²SCAN relaxation (8 atoms, 75 k-points, 3 steps): 5 s on 4 vCPUs (AMD EPYC).", "r²SCAN single point with band energies, 2 runs (8 atoms, 75 k-points): 4 s (bands at 3 k-points) and 8 s (bands at 49 k-points) on 4 vCPUs (AMD EPYC).", "The learned potential PET-MAD, first guess at the structure, which DFT may not use (8 atoms): 13 s on 4 vCPUs (Intel Xeon).", "r²SCAN single point, 5 runs (8 atoms): from 11 s (200 k-points) to 21 s (96 k-points) on 4 vCPUs (AMD EPYC), summing to 77 s.", "r²SCAN relaxation (8 atoms, 5×5×5 k-mesh, 4 steps): 15 s on 4 vCPUs (AMD EPYC).", "r²SCAN relaxation (96 atoms, 2×2×2 k-mesh, 4 steps): 2.5 min on 16 vCPUs (AMD EPYC).", "r²SCAN single point with band energies, 4 runs (8 atoms): from 9 s (12 k-points, bands at 4 k-points) to 21 s (5×5×5 k-mesh, bands at 70 k-points) on 4 vCPUs (AMD EPYC), summing to 50 s.", "r²SCAN single point with band energies (96 atoms, 1 k-point, bands at 1 k-point): 30 s on 16 vCPUs (AMD EPYC).", "The learned potential PET-MAD, relaxations of the shaken end members, with the choice of their supercell (96 atoms): 47 s on 4 vCPUs (AMD EPYC).", "HSE06 single point with band energies, 4 runs (8 atoms, bands at 4 k-points): from 21 s (12 k-points) to 28 s (75 k-points) on 16 vCPUs (AMD EPYC), summing to 93 s.", "icet and the learned potential PET-MAD, search for a special quasirandom structure, and its relaxation to start DFT from (96 atoms): 35 s on 4 vCPUs (AMD EPYC).", "r²SCAN+SOC single point with band energies, 2 runs (8 atoms, 12 k-points, bands at 4 k-points): 22 to 23 s each on 4 vCPUs (AMD EPYC).", "HSE06 single point with unfolded bands (96 atoms, 1 k-point, bands at 1 k-point): 29 min on 32 vCPUs (AMD EPYC).", "Together these used 17 vCPU-hours.", "Its runs, timed or not, include those on its pure end members."]}}